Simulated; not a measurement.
{"formula": "BiCrTeO6", "space_group": "P-31c", "property": "Raman spectrum", "method": {"name": "harmonic modes at Γ, from force constants by displacements in r²SCAN+U, and Raman tensors by perturbation theory in PBEsol, with Placzek's formula for a powder's areas at 532 nm and 300 K, off resonance", "program": "The DFT code, with our own scripts for the modes, their symmetries and their areas", "known_error": "In our tests on 11 magnets with a gap, ten of them with a U, half of 62 measured Raman lines were met within 1.2%, and nine in ten within 3.8%."}, "notes": ["Strongest means of largest area. Widths aren't calculated, and a narrow line may stand taller.", "At third order the DFT code takes a magnet only in a GGA without a U, whose gap is usually far too narrow, and the response may then be several times too large. So the lines' areas, the permittivity and any longitudinal frequency are unsettled, and nothing that rests on them counts as a value.", "Only a few kinds of bond are examined in naming a mode's motion, so it may also stretch others.", "The magnetic order has less symmetry than the atoms, and the modes are averaged over its domains, so any splitting that it causes is left out.", "Scattering by magnons is left out.", "The vibrations are calculated without spin–orbit coupling, which can shift them with such heavy atoms.", "The remaining notes are on the crystal's structure and ground state.", "In our tests on oxides, the gap in r²SCAN with a U missed measured ones by 0.5 eV on average, and was about as often too wide as too narrow.", "With spin–orbit coupling a gap in r²SCAN+U is usually too narrow, so it needn't be nearer the real one than the gap without.", "r²SCAN+U can choose the wrong magnetic order, or give one to a crystal that really has none."], "caution": "Some of these results are doubtful; see the notes after them.", "values": {"lines_allowed_by_symmetry": 11, "strongest_line_cm-1": null, "strongest_line_percent_of_area": null, "strongest_line_efficiency_1e-9_per_cm_per_sr": null, "total_efficiency_1e-9_per_cm_per_sr": null, "lines": [{"frequency_cm-1": 101, "symmetry": "Eg", "area_percent_of_strongest": null, "kinetic_energy_and_motion": "Te 48%, O 33%, Cr 19%"}, {"frequency_cm-1": 239, "symmetry": "Eg", "area_percent_of_strongest": null, "kinetic_energy_and_motion": "O 96%"}, {"frequency_cm-1": 333, "symmetry": "Eg", "area_percent_of_strongest": null, "kinetic_energy_and_motion": "O 81%, Te 19%"}, {"frequency_cm-1": 347, "symmetry": "A1g", "area_percent_of_strongest": null, "kinetic_energy_and_motion": "O 100%"}, {"frequency_cm-1": 374, "symmetry": "Eg", "area_percent_of_strongest": null, "kinetic_energy_and_motion": "Cr 62%, Te 21%, O 17%"}, {"frequency_cm-1": 478, "symmetry": "Eg", "area_percent_of_strongest": null, "kinetic_energy_and_motion": "O 88%; stretches Cr–O"}, {"frequency_cm-1": 506, "symmetry": "Eg", "area_percent_of_strongest": null, "kinetic_energy_and_motion": "O 93%; stretches Cr–O"}, {"frequency_cm-1": 584, "symmetry": "A1g", "area_percent_of_strongest": null, "kinetic_energy_and_motion": "O 100%; stretches Cr–O"}, {"frequency_cm-1": 591, "symmetry": "Eg", "area_percent_of_strongest": null, "kinetic_energy_and_motion": "O 97%; stretches Te–O"}, {"frequency_cm-1": 667, "symmetry": "Eg", "area_percent_of_strongest": null, "kinetic_energy_and_motion": "O 94%; stretches Te–O"}, {"frequency_cm-1": 689, "symmetry": "A1g", "area_percent_of_strongest": null, "kinetic_energy_and_motion": "O 100%; stretches Te–O"}], "optical_modes_by_where_symmetry_allows_them": {"Raman": "3A1g + 8Eg", "infrared": "5A2u + 9Eu", "neither Raman nor infrared": "4A1u + 5A2g"}, "mean_electronic_permittivity_in_PBEsol": null}, "structure": {"cell": {"a": 5.179, "c": 9.972}, "sites": [["Bi", "2b", 0, 0, 0], ["Cr", "2c", "1/3", "2/3", 0.25], ["Te", "2d", "2/3", "1/3", 0.25], ["O", "12i", 0.008, 0.3732, 0.6426]], "relaxed_in": "r²SCAN+U (U = 1 eV on Cr)", "starting_structure": "a calculated one from the Materials Project"}, "ground_state": {"method": "r²SCAN+U", "program": "dft", "energy_above_hull_meV_per_atom": 0, "magnetic_order": "antiferromagnetic"}, "notes_on_the_results": {"notes": ["By the unsettled areas, the line of largest area, at 584 cm⁻¹ and of symmetry A1g, has an efficiency of 4903 × 10⁻⁹ per cm and steradian, and 45% of the area of all the lines. Together, they have 10998 × 10⁻⁹ per cm and steradian.", "The line at 689 cm⁻¹ is 84% as strong as the strongest, so a small error could make them change places.", "In the vibration at 584 cm⁻¹, with the largest move of an atom taken as 0.1 Å, the first-order changes of length include +0.04 Å for Te–O (1.93 Å long), −0.10 Å for Cr–O (1.99 Å long) and +0.04 Å for Bi–O (2.38 Å long).", "With a least direct gap of only 1.25 eV in PBEsol, the Raman strengths are rough, and in our test a gap of 1.2 eV gave ZnO the wrong strongest line. They grow fast as a gap narrows, so any error in the gap shows in them, and a laser of 2.33 eV that is near the real gap, or above it, gives other strengths, by resonance.", "A separate calculation of its harmonic spectrum, by frozen waves, found no imaginary mode at its own wavevectors.", "The remaining notes are on the crystal's structure and ground state.", "The ground state's band edges weren't searched for again with spin–orbit coupling, so its gap with that may be too wide."]}, "run_times": {"this_property": ["r²SCAN+U finite-difference Γ-point phonons with their ground state (36 atoms, 45 k-points, spin-polarised): 15 min on 16 vCPUs (AMD EPYC).", "PBEsol single point (36 atoms, 24 k-points, spin-polarised): 31 s on 4 vCPUs (Intel Xeon).", "PBEsol single point (36 atoms, 90 k-points, spin-polarised): 37 s on 16 vCPUs (Intel Xeon).", "PBEsol DFPT Raman tensors and χ⁽²⁾ with their ground state (36 atoms, 45 k-points, 192-point k-mesh for the field's response in a reduced basis, spin-polarised): 2.1 h on 32 vCPUs (Intel Xeon).", "PBEsol single point with band energies, 4 runs (36 atoms, 90 k-points, spin-polarised): from 18 s (bands at 15 k-points) to 82 s (bands at 74 k-points) on 16 vCPUs, summing to 4.1 min.", "Together these used 73 vCPU-hours."]}}